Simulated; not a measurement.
{"property": "how strain changes a point defect's energies", "host": "zinc-blende ZnSe", "formula": "ZnSe", "defect": "In on a site of Zn paired with a vacancy of Zn", "symbol": "In_Zn–v_Zn", "method": "Plane-wave PAW DFT, in a supercell of 256 sites with one k-point away from Γ, Gaussian smearing of 0.01 eV and no symmetry, at 0 K and without vibrations, dispersion or spin–orbit coupling. Each charge starts from its own lowest site, structure and spin, which a search of many sites, rebonded shapes and random moves had found in r²SCAN and HSE06, without strain and with an older build. Other low shapes or spins were tried again here, and any that came lower was taken. HSE06 relaxed the atoms to 0.005 eV/Å without strain, and to 0.01 at each strain of the series. DD-r²SCAN, r²SCAN and HSEsol each moved the atoms again, without strain. Each method has its own lattice and elastic constants, and its cutoff's middle is 390 eV in HSE06, 450 eV in DD-r²SCAN, 450 eV in r²SCAN and 570 eV in HSEsol. DD-r²SCAN is a dielectric-dependent global hybrid on r²SCAN, whose 15.6% of exact exchange is the inverse of r²SCAN's optical permittivity. G₀W₀ gives only the slope of the host's gap, on r²SCAN's orbitals and lattice and among 6×6×6 k-points. Each relaxed cell was searched for lower electronic states, with an open shell's net spin held. A strained one starts from the unstrained structure and magnetic order, so another form may come lower under strain. Dipoles come from the stress less the perfect supercell's, averaged over the defect's own symmetry. Charged formation energies have Kumagai and Oba's correction, with r²SCAN's static permittivity and its slope in the strain. Their dipoles take the band edge's own slope, in place of the program's estimated offset.", "known_error": "Against measurements, and as a share of their mean size, HSE06 missed the volumes of 12 dopants in Si, Ge, GaAs and diamond by 20% on average, the pressure shifts of 16 levels in Si, Ge, GaAs and InP by 19%, and the traceless dipoles of 6 defects in Si and diamond by 26%, with every clear sign right. Most of those levels' shifts are largely the band's own. No other host was checked, and so no oxide or nitride.", "definitions": "Strain and stress are positive in tension. The conventional cell's a lies along x and its b in the plane of x and y, and tensors are listed as xx, yy, zz, yz, xz and xy. The elastic dipole is minus the formation energy's slope in the strain, with the atoms' chemical potentials fixed. The relaxation volume is that energy's slope in the pressure, where 1 Å³ is 6.24 meV/GPa. It's the crystal's change of volume at a fixed number of sites. An atom's listed neighbours are only its nearest, and may leave out bonds that are over about a tenth longer. So these volumes and the series leave out the new site that a vacancy's atom may take elsewhere, which its formation volume and enthalpy would include. A charged defect's values depend on where its electrons go, and have the Fermi level tied to the valence band's top unless they name the conduction band. Where a strain splits either edge, dipoles and slopes take its mean, while the series takes the highest valence state and the lowest conduction one. Under biaxial strain the crystal is a film on the named plane with a free face, and under uniaxial stress a bar along the named direction with free sides, both by linear elasticity. Slopes are for the printed orientation under each equivalent plane or direction. The series takes at each sign the one that lowers the energy most, as if the defect could turn. Each charge is oriented and turned by itself, so the difference of two charges' printed slopes needn't be a level's.", "notes": ["By the search it can also take the charge +1, at which it wasn't strained.", "r²SCAN has no value for the charge 0, since its spin was shared out differently."], "host_crystal": {"space_group": "F-43m", "a_b_c_Å": {"HSE06": [5.701, 5.701, 5.701], "DD-r²SCAN": [5.664, 5.664, 5.664], "r²SCAN": [5.667, 5.667, 5.667], "HSEsol": [5.633, 5.633, 5.633]}, "volume_per_atom_Å3": {"HSE06": 23.16, "DD-r²SCAN": 22.71, "r²SCAN": 22.74, "HSEsol": 22.35}, "bulk_modulus_GPa": {"HSE06": 62, "DD-r²SCAN": 67, "r²SCAN": 65, "HSEsol": 68}, "elastic_constants_in_HSE06_GPa": {"C11": 87, "C12": 50, "C44": 40}, "band_gap_eV": {"HSE06": 2.34, "DD-r²SCAN": 2.82, "r²SCAN": 1.88, "HSEsol": 2.36}, "gap_under_pressure_meV_per_GPa": {"HSE06": 72.1, "DD-r²SCAN": 69.9, "r²SCAN": 65.6, "HSEsol": 66.7, "G₀W₀": 77.5}, "dipole_to_add_per_unit_charge_for_the_conduction_band_in_HSE06_eV": [4.5, 4.5, 4.5, 0.0, 0.0, 0.0]}, "states": [{"charge": 0, "net_spin_μB": 1, "structure_in_HSE06": {"point_group_within_0.04_Å": "m", "in_words": "One In has 4 Se at 2.54 to 2.62 Å, and lies on a site of Zn, which in the perfect crystal has 4 neighbours at a mean 2.47 Å. A site of Zn, which in the perfect crystal has 4 neighbours at a mean 2.47 Å, is empty, with 3 Se at 2.29 to 2.31 Å and 1 Se at 2.65 Å from its middle. The largest moments, in μB, are 0.65 on Se.", "nearest_atoms_Å": ["In -1.38 -0.03 1.38", "Se 0.12 -1.42 -0.12", "Se 0.07 1.34 -2.75", "Se 2.75 1.34 -0.07", "Se 0.04 1.52 2.93", "Se -2.93 1.52 -0.04", "Se -2.94 -1.45 2.94", "Se 2.92 -1.50 -2.92"]}, "Bader_charges_and_volumes_in_HSE06": "In +1.17 e and 20.5 Å³; the perfect host's Se -0.86 e and 31.6 Å³; the perfect host's Zn +0.86 e and 14.7 Å³", "elastic_dipole_eV": {"HSE06": [1.0, 0.8, 1.0, -1.1, 1.0, 1.1], "DD-r²SCAN": [0.9, 0.8, 0.9, -1.2, 1.2, 1.2], "HSEsol": [-0.3, -0.6, -0.3, -1.4, 1.2, 1.4]}, "relaxation_volume_Å3": {"HSE06": 2.4, "DD-r²SCAN": 2.0, "HSEsol": -0.9}, "slopes_of_the_formation_energy": {"meV_per_%_of_biaxial_strain": {"(0 0 1), (1 0 0)": {"HSE06": -7, "DD-r²SCAN": -6, "HSEsol": 5}, "(0 1 0)": {"HSE06": -10, "DD-r²SCAN": -8, "HSEsol": -2}}, "meV_per_%_of_strain_under_uniaxial_stress": {"[1 1 0], [0 1 -1], [1 0 1]": {"HSE06": -15, "DD-r²SCAN": -15, "HSEsol": -12}, "[1 -1 0], [0 1 1]": {"HSE06": 7, "DD-r²SCAN": 9, "HSEsol": 17}, "[1 0 -1]": {"HSE06": 5, "DD-r²SCAN": 7, "HSEsol": 11}}}}, {"charge": -1, "net_spin_μB": 0, "structure_in_HSE06": {"point_group_within_0.04_Å": "m", "in_words": "One In has 4 Se at 2.53 to 2.62 Å, and lies on a site of Zn, which in the perfect crystal has 4 neighbours at a mean 2.47 Å. A site of Zn, which in the perfect crystal has 4 neighbours at a mean 2.47 Å, is empty, with 4 Se at 2.29 to 2.34 Å from its middle.", "nearest_atoms_Å": ["In -1.39 -0.03 1.39", "Se 0.12 -1.39 -0.12", "Se 0.04 1.38 -2.74", "Se 2.74 1.38 -0.04", "Se 2.74 -1.32 -2.74", "Se 0.03 1.52 2.93", "Se -2.93 1.52 -0.03", "Se -2.94 -1.45 2.95"]}, "Bader_charges_and_volumes_in_HSE06": "In +1.16 e and 20.5 Å³", "elastic_dipole_eV": {"HSE06": [-0.7, -0.5, -0.7, 0.2, 0.1, -0.2], "DD-r²SCAN": [-0.8, -0.5, -0.8, 0.2, 0.1, -0.2], "r²SCAN": [-0.8, -0.6, -0.8, 0.2, 0.1, -0.2], "HSEsol": [-1.7, -1.5, -1.7, 0.2, 0.1, -0.2]}, "relaxation_volume_Å3": {"HSE06": -1.7, "DD-r²SCAN": -1.7, "r²SCAN": -1.8, "HSEsol": -3.8}, "relaxation_volume_with_the_Fermi_level_at_the_conduction_band_Å3": {"HSE06": -13.2, "DD-r²SCAN": -12.9, "r²SCAN": -12.3, "HSEsol": -14.5}, "slopes_of_the_formation_energy": {"meV_per_%_of_biaxial_strain": {"(0 0 1), (1 0 0)": {"HSE06": 4, "DD-r²SCAN": 4, "r²SCAN": 4, "HSEsol": 11}, "(0 1 0)": {"HSE06": 9, "DD-r²SCAN": 9, "r²SCAN": 10, "HSEsol": 17}}, "meV_per_%_of_strain_under_uniaxial_stress": {"[1 1 0], [0 1 -1], [1 0 1]": {"HSE06": 4, "DD-r²SCAN": 4, "r²SCAN": 4, "HSEsol": 8}, "[1 -1 0], [0 1 1]": {"HSE06": 0, "DD-r²SCAN": 0, "r²SCAN": 0, "HSEsol": 4}, "[1 0 -1]": {"HSE06": 5, "DD-r²SCAN": 5, "r²SCAN": 5, "HSEsol": 9}}}}], "levels": [{"transition": "(0/-1)", "above_the_valence_band_eV": {"HSE06": 0.41, "DD-r²SCAN": 0.54, "HSEsol": 0.34}, "growth_of_its_distance_from_the_valence_band_meV_per_GPa": {"HSE06": -26, "DD-r²SCAN": -23, "HSEsol": -18}, "growth_of_its_distance_from_the_conduction_band_meV_per_GPa": {"HSE06": 98, "DD-r²SCAN": 93, "HSEsol": 85}}], "agreement_of_the_methods": "Each of the defect's volumes and slopes has 3 to 4 methods. Of the 12 that aren't close to zero, they differ on the sign of 1 (the volume of the charge 0), and their range is a median 51% of the largest size. They agree on the order of the charges' volumes.", "series_in_HSE06": {"hydrostatic_pressure": {"volume_change_%": [-1.5, 0.0, 1.5], "pressure_GPa": [0.97, 0.0, -0.9], "band_gap_eV": [2.405, 2.338, 2.271], "charge_0": {"change_in_formation_energy_meV": [7, 0, -22], "mean_distance_from_In_to_its_4_nearest_Se_Å": [2.585, 2.593, 2.602], "mean_distance_from_an_empty_site_of_Zn_to_its_neighbours_Å": [2.343, 2.392, 2.441]}, "charge_-1": {"change_in_formation_energy_meV": [-17, 0, 4], "mean_distance_from_In_to_its_4_nearest_Se_Å": [2.584, 2.593, 2.601], "mean_distance_from_an_empty_site_of_Zn_to_its_neighbours_Å": [2.285, 2.323, 2.364]}, "(0/-1)_above_the_valence_band_eV": [0.388, 0.411, 0.437]}, "biaxial_strain_on_(0 0 1)_unless_another_is_named": {"strain_%": [-2.0, -1.0, 0.0, 1.0, 2.0], "stress_GPa": [-1.68, -0.82, 0.0, 0.77, 1.49], "volume_change_per_unit_strain": 0.85, "band_gap_eV": [2.349, 2.346, 2.338, 2.247, 2.16], "rise_of_the_valence_top_beyond_its_mean_slope_meV": [60, 28, 0, 51, 98], "what_spin–orbit_coupling_would_add_to_that_rise_meV": [1, 0, 0, -23, -39], "charge_0": {"plane": ["(0 0 1)", "(0 0 1)", null, "(0 1 0)", "(0 1 0)"], "change_in_formation_energy_meV": [-30, -2, 0, -17, -47], "mean_distance_from_In_to_its_4_nearest_Se_Å": [2.581, 2.587, 2.593, 2.596, 2.6], "mean_distance_from_an_empty_site_of_Zn_to_its_neighbours_Å": [2.316, 2.361, 2.392, 2.417, 2.443]}, "charge_-1": {"plane": ["(0 1 0)", "(0 1 0)", null, "(0 0 1)", "(0 0 1)"], "change_in_formation_energy_meV": [-97, -42, 0, -52, -109], "mean_distance_from_In_to_its_4_nearest_Se_Å": [2.585, 2.589, 2.593, 2.598, 2.604], "mean_distance_from_an_empty_site_of_Zn_to_its_neighbours_Å": [2.284, 2.303, 2.323, 2.349, 2.373]}, "(0/-1)_above_the_valence_band_eV": [0.344, 0.371, 0.411, 0.377, 0.35]}, "uniaxial_stress_along_[1 1 0]_unless_another_is_named": {"strain_%": [-1.0, 0.0, 1.0], "stress_GPa": [-0.81, 0.0, 0.78], "volume_change_per_unit_strain": 0.43, "band_gap_eV": [2.31, 2.338, 2.292], "rise_of_the_valence_top_beyond_its_mean_slope_meV": [45, 0, 26], "what_spin–orbit_coupling_would_add_to_that_rise_meV": [-20, 0, -5], "charge_0": {"direction": ["[1 -1 0]", null, "[1 0 1]"], "change_in_formation_energy_meV": [-14, 0, -17], "mean_distance_from_In_to_its_4_nearest_Se_Å": [2.59, 2.593, 2.596], "mean_distance_from_an_empty_site_of_Zn_to_its_neighbours_Å": [2.371, 2.392, 2.403]}, "charge_-1": {"direction": ["[1 0 -1]", null, "[1 -1 0]"], "change_in_formation_energy_meV": [-52, 0, -27], "mean_distance_from_In_to_its_4_nearest_Se_Å": [2.591, 2.593, 2.596], "mean_distance_from_an_empty_site_of_Zn_to_its_neighbours_Å": [2.313, 2.323, 2.336]}, "(0/-1)_above_the_valence_band_eV": [0.373, 0.411, 0.401]}}, "run_times": ["r²SCAN relaxation and search for lower states of the perfect supercell, in the DFT code (256 atoms): 343 s on 32 vCPUs (Intel Xeon).", "r²SCAN relaxation, in the DFT code, 2 runs (255 atoms): 619 to 787 s each on 32 vCPUs (AMD EPYC 9755, Intel Xeon Platinum 8488C).", "HSE06 relaxation and search for lower states of the perfect supercell, in the DFT code (256 atoms): 89 s on one H100.", "HSE06 relaxation and search for lower states, in the DFT code, 2 runs (255 atoms): 103 to 107 s each on one H100.", "HSE06 relaxations and searches for lower states under strain of the perfect supercell, in the DFT code, 6 runs (256 atoms): 170 to 333 s each on one H100.", "HSE06 relaxations and searches for lower states under strain, in the DFT code, 2 runs (255 atoms): 747 to 778 s each on one H100.", "DD-r²SCAN relaxation and search for lower states of the perfect supercell, in the DFT code (256 atoms): 132 s on one H100.", "DD-r²SCAN relaxation and search for lower states, in the DFT code, 2 runs (255 atoms): 135 to 157 s each on one H100.", "r²SCAN relaxation and search for lower states, in the DFT code, 2 runs (255 atoms): 624 to 1,634 s each on 32 vCPUs (AMD EPYC 9755).", "HSEsol relaxation and search for lower states of the perfect supercell, in the DFT code (256 atoms): 158 s on one H100.", "HSEsol relaxation and search for lower states, in the DFT code, 2 runs (255 atoms): 181 to 186 s each on one H100."]}